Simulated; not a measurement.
{"formula": "Zr6CoZn5", "space_group": "Immm", "property": "electric field gradients and quadrupole couplings", "method": {"name": "r²SCAN", "program": "dft", "known_error": "In our tests on 74 crystals, none a known magnet or with a U, 83 quadrupole couplings lay typically 10% from the measured ones, but small ones can be far off, and in four salts with nearly degenerate d orbitals Fe's Mössbauer splittings were mostly 1.6 to 3 times too large."}, "notes": ["The gradients are for atoms at rest. Vzz is the tensor's principal value of largest size. A coupling is the size of eQVzz/h, for the isotope's tabulated quadrupole moment Q (Stone, IAEA, INDC(NDS)-0833, 2021). A site's number counts its element's sites in the structure's order.", "The gradients are those of the magnetic state, whose order, uneven filling of the orbitals or slight distortion can give a site a gradient or an asymmetry that the structure's symmetry forbids. Where it makes a site's atoms differ, the largest is given. An NQR line leaves out the hyperfine field of that order, which would split it.", "The remaining notes are on the crystal's structure and ground state.", "r²SCAN puts the magnetic metals Cr, Fe and Co too low in energy beside many of their compounds, so one that has been made can seem unstable, most of all where that element is among its competing phases.", "r²SCAN can give a metal moments that are too large, or that the real one lacks, and can choose the wrong order."], "caution": "Some of these results are doubtful; see the notes after them.", "structure": {"cell": {"a": 4.677, "b": 6.625, "c": 14.022}, "sites": [["Zr", "4g", 0, 0.2441, 0], ["Zr", "8l", 0, 0.2533, 0.3359], ["Co", "2b", 0, 0.5, 0.5], ["Zn", "2c", 0.5, 0.5, 0], ["Zn", "4i", 0, 0, 0.1684], ["Zn", "4j", 0.5, 0, 0.3333]], "relaxed_in": "r²SCAN", "starting_structure": "a calculated one from the Alexandria database"}, "values": {"sites": {"Zr1": {"Vzz_1e21_V_per_m2": -2.17, "asymmetry": 0.04, "isotope": "91Zr", "quadrupole_coupling_size_MHz": 9.24, "highest_NQR_line_MHz": 2.77}, "Zr2": {"Vzz_1e21_V_per_m2": -1.38, "asymmetry": 0.45, "isotope": "91Zr", "quadrupole_coupling_size_MHz": 5.88, "highest_NQR_line_MHz": 1.7}, "Co": {"Vzz_1e21_V_per_m2": 0.11, "asymmetry": 0.86, "Vzz_axis": "at 55° to its shortest bond (to Zr)", "isotope": "59Co", "quadrupole_coupling_size_MHz": 1.13, "highest_NQR_line_MHz": 0.224}, "Zn1": {"Vzz_1e21_V_per_m2": -0.76, "asymmetry": 0.93, "isotope": "67Zn", "quadrupole_coupling_size_MHz": 2.25, "highest_NQR_line_MHz": 0.602}, "Zn2": {"Vzz_1e21_V_per_m2": -0.48, "asymmetry": 0.87, "isotope": "67Zn", "quadrupole_coupling_size_MHz": 1.4, "highest_NQR_line_MHz": 0.379}, "Zn3": {"Vzz_1e21_V_per_m2": -0.16, "asymmetry": 0.97, "isotope": "67Zn", "quadrupole_coupling_size_MHz": 0.457, "highest_NQR_line_MHz": 0.122}}}, "ground_state": {"method": "r²SCAN", "program": "dft", "energy_above_hull_meV_per_atom": 14, "magnetic_order": "antiferromagnetic"}, "notes_on_the_results": {"notes": ["At Co, a coarser mesh of k-points changes the gradient by 9%.", "By Löwdin's projections, Co's d orbitals hold 7.70 electrons, and dxy + dx²−y² − (dxz + dyz)/2 − dz² is −0.01, with z along the axis of Vzz. These counts move charge from anions to cations, so they compare only between sites with like neighbours, and to about 0.03 electron. A positive imbalance makes Vzz more positive, but uneven p orbitals, which aren't counted, often outweigh it.", "At Zr1, Zr2, Zn1, Zn2 and Zn3, a coarser mesh of k-points may change the gradient by up to a quarter, or by 0.04 × 10²¹ V/m² where it is small.", "Where the asymmetry is near 1, Vzz's sign and axis say little."]}, "run_times": {"this_property": ["r²SCAN single point with electric field gradients, 2 runs (24 atoms, spin-polarised): 1.9 min (6×6×6 k-mesh) and 3.2 min (8×8×8 k-mesh) on 16 vCPUs (AMD EPYC).", "r²SCAN single point (24 atoms, 216 k-points, spin-polarised): 1.8 min on 16 vCPUs (AMD EPYC).", "Together these used 1.8 vCPU-hours."]}}